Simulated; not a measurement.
{"formula": "MgMnP4O12", "space_group": "C2/c", "property": "refractive index and optical absorption", "method": {"name": "r²SCAN+U by independent particles, moved to HSE06's gap, without excitons, local fields, phonons or spin–orbit coupling", "program": "dft", "known_error": "We have no test on magnets, and in our tests on 54 other crystals with direct gaps over 1.2 eV, it missed the refractive index measured below the gap by 3% on average."}, "notes": ["In a magnet one shift for all transitions is crude, and those within an ion's own shell, which colour many such crystals, are missing.", "The onsets share the error of HSE06's gap. We have no test on such salts of divalent manganese, and in our tests on ten ionic halides without moments, to which it gave 4 to 6 eV, HSE06 was 1.1 to 2.6 eV narrower than the measured band gap.", "The remaining notes are on the crystal's structure and ground state.", "In our tests on oxides of divalent Mn or Ni, the gap in r²SCAN with a U was mostly too narrow, by up to 1.8 eV.", "r²SCAN+U can choose the wrong magnetic order, or give one to a crystal that really has none."], "values": {"refractive_index_at_long_wavelengths": 1.59, "electronic_permittivity": 2.54, "refractive_index_at_589_nm": 1.6, "refractive_index_at_589_nm_by_polarisation": {"nearly perpendicular to the bc plane": 1.59, "along b": 1.6, "at 10° from c": 1.62}, "birefringence_at_long_wavelengths": 0.027, "birefringence_at_589_nm": 0.028, "abbe_number": 78, "onset_of_direct_absorption_at_1_per_μm_eV": 6.36, "onset_above_band_gap_eV": 0.54, "onset_of_direct_absorption_at_10_per_μm_eV": 8.39, "direct_absorption_at_589_nm_per_μm": 0, "efficiency_of_an_ideal_solar_cell_0.5_μm_thick_by_direct_absorption_percent": 0.0}, "structure": {"cell": {"a": 11.94, "b": 8.323, "c": 10.236, "beta": 119.55}, "sites": [["Mg", "4e", 0, 0.546, 0.25], ["Mn", "4c", 0.25, 0.25, 0], ["P", "8f", 0.0098, 0.2404, 0.4796], ["P", "8f", 0.1966, 0.0107, 0.6925], ["O", "8f", 0.0281, 0.378, 0.4025], ["O", "8f", 0.0416, 0.2669, 0.9139], ["O", "8f", 0.0785, 0.1095, 0.1434], ["O", "8f", 0.1433, 0.1463, 0.5652], ["O", "8f", 0.1987, 0.4273, 0.8228], ["O", "8f", 0.2285, 0.077, 0.84]], "relaxed_in": "r²SCAN+U (U = 1.7 eV on Mn)", "starting_structure": "a calculated one from the Materials Project"}, "ground_state": {"method": "r²SCAN+U", "program": "dft", "energy_above_hull_meV_per_atom": 5, "magnetic_order": "antiferromagnetic"}, "notes_on_the_results": {"notes": ["Every transition is moved up by 1.07 eV, which makes the least direct gap 5.84 eV, as in HSE06. That is also its band gap, to within 0.02 eV.", "The transition across r²SCAN+U's least direct gap, at Γ, is forbidden or nearly so: its Kane energy 2|p|²/m is under 0.01 eV. The first transition at that point whose mean Kane energy is 1 eV or more lies 2.79 eV higher.", "Direct absorption that is under 1 per μm, but can still matter in a thick piece, begins at the least direct gap of 5.84 eV.", "Some polarisation reaches 1 per μm at 6.35 eV, and at 7.35 eV all of them do, a spread of 1.00 eV. The first polarisation lies at 6° from c and the last nearly perpendicular to the bc plane, 75° apart. In between, the strongest absorption falls back to 0.77 per μm, at 6.48 eV.", "Up to 13 eV, the mean ε₂, smoothed, has a peak of 3.6 at 11.3 eV."]}, "run_times": {"this_property": ["HSE06 single point with band energies (36 atoms, 16 k-points, bands at 4 k-points, spin-polarised): 98 s on 16 vCPUs (AMD EPYC).", "r²SCAN+U single point with independent-particle optics, 2 runs (36 atoms, 100 k-points, spin-polarised): 96 s (1 k-point for the optics, 74 empty bands) and 26 min (109 empty bands) on 16 vCPUs (AMD EPYC).", "Together these used 7.8 vCPU-hours."]}}